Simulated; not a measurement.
{"material": "LaPd₃ on SiGe(001)", "family": "metallic compounds on silicon and germanium", "design": {"semiconductor": "SiGe", "face": "(001)", "contact": "LaPd3"}, "name": "LaPd₃ on SiGe(001)", "semiconductor": "SiGe", "semiconductor_face": "(001)", "contact": "LaPd3", "contact_structure": "relaxed from COD 1523422", "contact_space_group": "Pm-3m", "spin": "none, so any magnetic order is left out", "terminating_element": null, "segregated_element": null, "method": "Periodic cells of alternating semiconductor and contact, each with two interfaces and its own orientation of the contact, which takes the strain. The learned potential PET-MAD chose each cell's endings and arrangement. Our DFT code then relaxed all but the semiconductor's middle in r²SCAN (PAW, 480 eV). A barrier joins r²SCAN's Fermi level to the bulk's HSE06 band edges through the electrostatic potential in that middle, with spin–orbit coupling in the valence edge. It and the interface energy are means of the cell's two interfaces. The interface energy is against the bulk semiconductor and the strained contact, whose strain energy is the learned potential's, at the chemical potentials given, and against the pure element for any added atoms. A relaxation has settled once its forces are under 0.12 eV/Å and the next step promises under 0.03 eV, or once they are under 0.35 eV/Å and two steps have gained under 0.03 eV.", "check_against_measurements": {"summary": "This method failed its comparison with measurements on such contacts. Against published barriers of 12 compound contacts on Si and Ge, half of them sputtered nitrides and most with one reading, it was 0.30 eV off (root mean square). The difference between two contacts was 0.36 eV off, which is worse than the 0.26 eV of predicting none, and had the right sign in only 7 of 18 pairs that differ by 0.2 eV or more. Three of the nitrides, including the worst miss, had an amorphous layer at the interface, which the calculation lacks, but it fails without them too. SiGe and interface energies are unchecked. So these values are this method's, and aren't known to be a real contact's.", "properties": {}}, "notes": ["every interface is clean and at 0 K; the search lets the outer 3 to 4 Å of each crystal mix, which for a reactive metal can take up most or all of the contact, as that may be only 11 Å thick", "the search is short and can miss the lowest arrangement, and the barriers have no image lowering or band bending", "the k-mesh is shifted to leave out the zone's centre, so states at a band's very edge aren't sampled; a negative barrier means that the Fermi level lies in the band, and its size is rough", "VASP supplied the band edges' small steps from the k-mesh to the true extrema, and the spin–orbit shift", "SiGe is an ordered crystal, which stands for the alloy with equal parts"], "caution": "Some of these results are doubtful; see the notes after them.", "electron_barrier_eV": 0.62, "hole_barrier_eV": 0.41, "hse06_band_gap_eV": 1.03, "interface_energy_J_per_m2": -0.19, "values_are": "means over the cells", "cells_without_a_result": 0, "barrier_standard_error_eV": 0.07, "barrier_standard_error_is": "from the 0.14 eV by which such a contact's cells usually scatter", "chemical_potentials_against_the_elements_eV": {"Si": 0.01, "Ge": 0.01, "La": -1.68, "Pd": -0.55}, "cells": [{"contact_face": "(100)", "contact_strains_percent": [4.3, 4.3], "area_angstrom2": 76.9, "formula": "Ge40La14Pd46Si43", "electron_barrier_eV": 0.62, "hole_barrier_eV": 0.42, "interface_energy_J_per_m2": -0.35, "rough_electron_barriers_at_the_semiconductors_upper_and_lower_faces_from_the_field_in_its_middle_eV": [0.54, 0.69], "k_mesh": [4, 4, 1], "largest_force_eV_per_angstrom": 0.087, "relaxation_settled": true, "thickest_mixed_layer_angstrom": 3.0, "contact_atoms": 60, "contact_atoms_over_3.6_angstrom_from_the_semiconductors": 25, "structure_from_the_learned_potential": {"lattice_angstrom": [[3.921, 7.841, 0.0], [-7.841, 3.921, 0.0], [0.34, 1.007, 37.383]], "species": ["Pd", "Pd", "Pd", "Pd", "La", "La", "La", "La", "Si", "Pd", "Si", "Si", "Si", "Pd", "Pd", "Pd", "Pd", "Pd", "Pd", "Pd", "Si", "La", "Pd", "Ge", "Ge", "Ge", "Ge", "Ge", "Si", "Si", "Si", "Si", "Si", "Ge", "Ge", "Ge", "Ge", "Ge", "Si", "Si", "Si", "Si", "Si", "Ge", "Ge", "Ge", "Ge", "Ge", "Si", "Si", "Si", "Si", "Si", "Ge", "Ge", "Ge", "Ge", "Ge", "Si", "Si", "Si", "Si", "Si", "Ge", "Ge", "Ge", "Ge", "Ge", "Si", "Si", "Si", "Si", "Si", "Ge", "Ge", "Ge", "Ge", "Ge", "Si", "Si", "Si", "Si", "Si", "Ge", "Ge", "Ge", "Ge", "Ge", "Si", "Si", "Si", "Si", "Si", "La", "Ge", "Ge", "Ge", "Ge", "Ge", "Pd", "Pd", "Pd", "Pd", "Pd", "Pd", "Pd", "Pd", "Si", "Pd", "Si", "Si", "La", "La", "La", "Pd", "La", "Pd", "Pd", "Pd", "Pd", "Pd", "Pd", "Pd", "Pd", "Pd", "Pd", "Pd", "Pd", "Pd", "Pd", "Pd", "La", "La", "La", "La", "Pd", "Pd", "Pd", "Pd", "Pd", "Pd", "Pd", "Pd"], "cartesian_positions_angstrom": [[-2.745, 9.403, -16.267], [-4.774, 5.395, -16.008], [-0.838, 3.521, -16.053], [1.118, 7.336, -15.98], [-3.534, 2.317, -15.732], [2.115, 4.569, -15.418], [0.142, 0.629, -15.416], [-1.951, 6.472, -15.402], [-2.768, 9.409, -13.963], [-5.123, 3.449, -13.801], [-4.914, 5.902, -13.742], [-1.087, 3.596, -13.714], [1.354, 7.458, -13.633], [-0.213, 5.694, -12.941], [-0.748, 8.6, -12.872], [1.093, 3.104, -12.736], [-4.535, 10.348, -12.648], [-1.247, 1.406, -12.592], [-3.779, 7.696, -12.608], [-2.996, 5.019, -12.526], [-3.265, 2.711, -12.364], [-6.174, 4.005, -11.255], [1.156, 7.304, -11.109], [-0.087, 2.619, -10.458], [-0.154, 5.247, -10.472], [-3.989, 9.124, -10.472], [-3.861, 6.333, -10.432], [0.048, 9.436, -10.316], [1.921, 5.856, -9.165], [-5.901, 6.048, -9.057], [-2.011, 9.67, -9.061], [-1.988, 5.853, -9.02], [-1.928, 2.004, -8.993], [-5.895, 3.934, -7.738], [2.039, 7.816, -7.688], [-1.9, 7.789, -7.591], [-2.039, 3.935, -7.584], [1.935, 4.002, -7.585], [0.077, 7.84, -6.254], [-3.986, 3.922, -6.246], [-3.907, 7.845, -6.242], [0.03, -0.008, -6.263], [-0.04, 3.929, -6.232], [-3.921, 1.96, -4.852], [-3.921, 5.881, -4.852], [-3.921, 9.802, -4.852], [0.0, 1.96, -4.852], [0.0, 5.881, -4.852], [1.96, 5.881, -3.465], [-1.96, 1.96, -3.465], [-1.96, 5.881, -3.465], [-1.96, 9.802, -3.465], [-5.881, 5.881, -3.465], [1.96, 7.841, -2.079], [-1.96, 3.921, -2.079], [-1.96, 7.841, -2.079], [-5.881, 3.921, -2.079], [1.96, 3.921, -2.079], [-3.921, 7.841, -0.693], [0.0, 0.0, -0.693], [0.0, 3.921, -0.693], [0.0, 7.841, -0.693], [-3.921, 3.921, -0.693], [-3.921, 9.802, 0.693], [0.0, 1.96, 0.693], [0.0, 5.881, 0.693], [-3.921, 1.96, 0.693], [-3.921, 5.881, 0.693], [-1.96, 5.881, 2.079], [-1.96, 9.802, 2.079], [-5.881, 5.881, 2.079], [1.96, 5.881, 2.079], [-1.96, 1.96, 2.079], [-1.96, 7.841, 3.465], [-5.881, 3.921, 3.465], [1.96, 3.921, 3.465], [1.96, 7.841, 3.465], [-1.96, 3.921, 3.465], [0.0, 3.921, 4.852], [0.0, 7.841, 4.852], [-3.921, 3.921, 4.852], [-3.921, 7.841, 4.852], [0.0, 0.0, 4.852], [0.009, 5.888, 6.3], [-3.977, 1.952, 6.186], [-3.847, 5.89, 6.227], [-3.931, 9.783, 6.215], [-0.012, 1.967, 6.287], [-1.988, 9.787, 7.59], [2.05, 5.798, 7.679], [-2.153, 2.027, 7.692], [-5.713, 5.942, 7.686], [-2.006, 5.909, 7.772], [0.022, 3.846, 8.851], [-5.949, 3.911, 8.903], [1.933, 7.841, 8.956], [-1.633, 7.96, 9.076], [-3.309, 3.496, 9.456], [-4.76, 6.973, 9.946], [2.492, 5.524, 10.073], [-2.41, 5.644, 10.253], [-0.076, 0.441, 10.532], [0.112, 7.045, 10.546], [-0.425, 9.734, 11.14], [-1.606, 2.911, 11.225], [-2.981, 8.33, 11.106], [-5.11, 4.709, 11.182], [-2.667, 10.6, 11.679], [1.274, 3.289, 11.617], [-0.418, 5.002, 11.708], [1.687, 8.44, 11.695], [2.441, 5.559, 13.338], [-1.413, 7.453, 13.494], [-3.38, 3.646, 13.476], [-4.42, 6.471, 13.506], [0.435, 1.421, 13.608], [-2.424, 10.341, 13.99], [-0.441, 4.458, 13.971], [1.462, 8.433, 14.031], [-0.47, 9.435, 15.684], [3.425, 7.329, 15.69], [-2.488, 5.53, 15.569], [1.606, 3.456, 15.561], [-3.488, 8.304, 15.542], [0.517, 6.408, 15.658], [-5.285, 4.555, 15.588], [-1.464, 2.553, 15.699], [-2.444, 10.346, 17.673], [1.5, 8.377, 17.598], [-4.378, 6.454, 17.633], [-0.465, 4.473, 17.633], [-1.476, 7.426, 17.62], [2.449, 5.415, 17.67], [-3.402, 3.517, 17.652], [0.567, 1.532, 17.62], [-0.421, 9.281, 19.594], [3.385, 7.471, 19.626], [-2.44, 5.515, 19.631], [1.476, 3.516, 19.684], [-3.468, 8.35, 19.683], [0.476, 6.463, 19.648], [-5.325, 4.552, 19.599], [-1.364, 2.436, 19.603]]}, "structure_relaxed_in_r2scan": {"lattice_angstrom": [[3.921, 7.841, 0.0], [-7.841, 3.921, 0.0], [0.361, 1.034, 37.356]], "species": ["Pd", "Pd", "Pd", "Pd", "La", "La", "La", "La", "Si", "Pd", "Si", "Si", "Si", "Pd", "Pd", "Pd", "Pd", "Pd", "Pd", "Pd", "Si", "La", "Pd", "Ge", "Ge", "Ge", "Ge", "Ge", "Si", "Si", "Si", "Si", "Si", "Ge", "Ge", "Ge", "Ge", "Ge", "Si", "Si", "Si", "Si", "Si", "Ge", "Ge", "Ge", "Ge", "Ge", "Si", "Si", "Si", "Si", "Si", "Ge", "Ge", "Ge", "Ge", "Ge", "Si", "Si", "Si", "Si", "Si", "Ge", "Ge", "Ge", "Ge", "Ge", "Si", "Si", "Si", "Si", "Si", "Ge", "Ge", "Ge", "Ge", "Ge", "Si", "Si", "Si", "Si", "Si", "Ge", "Ge", "Ge", "Ge", "Ge", "Si", "Si", "Si", "Si", "Si", "La", "Ge", "Ge", "Ge", "Ge", "Ge", "Pd", "Pd", "Pd", "Pd", "Pd", "Pd", "Pd", "Pd", "Si", "Pd", "Si", "Si", "La", "La", "La", "Pd", "La", "Pd", "Pd", "Pd", "Pd", "Pd", "Pd", "Pd", "Pd", "Pd", "Pd", "Pd", "Pd", "Pd", "Pd", "Pd", "La", "La", "La", "La", "Pd", "Pd", "Pd", "Pd", "Pd", "Pd", "Pd", "Pd"], "cartesian_positions_angstrom": [[-2.805, 9.376, -16.284], [-4.79, 5.388, -15.991], [-0.843, 3.51, -16.006], [1.086, 7.318, -15.922], [-3.581, 2.294, -15.711], [2.126, 4.56, -15.435], [0.124, 0.615, -15.402], [-1.982, 6.47, -15.414], [-2.761, 9.412, -13.98], [-5.116, 3.453, -13.762], [-4.892, 5.918, -13.736], [-1.144, 3.59, -13.681], [1.37, 7.507, -13.592], [-0.198, 5.697, -13.0], [-0.787, 8.592, -12.836], [1.088, 3.08, -12.751], [-4.533, 10.349, -12.615], [-1.236, 1.422, -12.564], [-3.769, 7.71, -12.593], [-2.996, 5.011, -12.536], [-3.274, 2.69, -12.319], [-6.195, 3.983, -11.247], [1.13, 7.288, -11.104], [-0.095, 2.631, -10.453], [-0.178, 5.242, -10.522], [-3.952, 9.078, -10.424], [-3.865, 6.348, -10.417], [0.055, 9.424, -10.285], [1.945, 5.886, -9.183], [-5.902, 6.054, -9.051], [-1.99, 9.655, -9.023], [-1.993, 5.841, -9.024], [-1.92, 1.988, -8.974], [-5.898, 3.938, -7.724], [2.044, 7.811, -7.67], [-1.898, 7.763, -7.576], [-2.02, 3.926, -7.583], [1.91, 4.024, -7.6], [0.077, 7.837, -6.242], [-3.969, 3.921, -6.247], [-3.919, 7.843, -6.248], [0.028, -0.006, -6.249], [-0.042, 3.931, -6.221], [-3.921, 1.96, -4.852], [-3.921, 5.881, -4.852], [-3.921, 9.802, -4.852], [0.0, 1.96, -4.852], [0.0, 5.881, -4.852], [1.96, 5.881, -3.465], [-1.96, 1.96, -3.465], [-1.96, 5.881, -3.465], [-1.96, 9.802, -3.465], [-5.881, 5.881, -3.465], [1.96, 7.841, -2.079], [-1.96, 3.921, -2.079], [-1.96, 7.841, -2.079], [-5.881, 3.921, -2.079], [1.96, 3.921, -2.079], [-3.921, 7.841, -0.693], [0.0, 0.0, -0.693], [0.0, 3.921, -0.693], [0.0, 7.841, -0.693], [-3.921, 3.921, -0.693], [-3.921, 9.802, 0.693], [0.0, 1.96, 0.693], [0.0, 5.881, 0.693], [-3.921, 1.96, 0.693], [-3.921, 5.881, 0.693], [-1.96, 5.881, 2.079], [-1.96, 9.802, 2.079], [-5.881, 5.881, 2.079], [1.96, 5.881, 2.079], [-1.96, 1.96, 2.079], [-1.96, 7.841, 3.465], [-5.881, 3.921, 3.465], [1.96, 3.921, 3.465], [1.96, 7.841, 3.465], [-1.96, 3.921, 3.465], [0.0, 3.921, 4.852], [0.0, 7.841, 4.852], [-3.921, 3.921, 4.852], [-3.921, 7.841, 4.852], [0.0, 0.0, 4.852], [0.021, 5.893, 6.296], [-3.986, 1.943, 6.181], [-3.837, 5.887, 6.214], [-3.947, 9.786, 6.21], [0.007, 1.967, 6.29], [-2.006, 9.773, 7.585], [2.046, 5.812, 7.674], [-2.149, 1.978, 7.662], [-5.671, 5.87, 7.706], [-1.989, 5.882, 7.738], [0.052, 3.821, 8.851], [-5.894, 3.854, 8.96], [1.959, 7.839, 9.014], [-1.695, 7.943, 9.066], [-3.217, 3.557, 9.331], [-4.775, 7.007, 9.902], [2.376, 5.512, 10.062], [-2.42, 5.691, 10.208], [-0.029, 0.304, 10.607], [0.072, 7.054, 10.543], [-0.448, 9.743, 10.909], [-1.65, 2.971, 11.211], [-3.036, 8.41, 11.105], [-5.132, 4.775, 11.239], [-2.53, 10.593, 11.87], [1.312, 3.354, 11.652], [-0.42, 5.024, 11.704], [1.685, 8.489, 11.65], [2.442, 5.598, 13.325], [-1.431, 7.519, 13.454], [-3.407, 3.609, 13.455], [-4.441, 6.488, 13.528], [0.417, 1.445, 13.611], [-2.462, 10.38, 14.18], [-0.438, 4.488, 13.957], [1.454, 8.414, 13.99], [-0.425, 9.431, 15.685], [3.341, 7.372, 15.733], [-2.482, 5.531, 15.544], [1.578, 3.476, 15.585], [-3.519, 8.279, 15.572], [0.5, 6.428, 15.661], [-5.254, 4.606, 15.61], [-1.492, 2.559, 15.672], [-2.447, 10.36, 17.654], [1.471, 8.406, 17.621], [-4.373, 6.445, 17.646], [-0.472, 4.464, 17.623], [-1.481, 7.424, 17.595], [2.431, 5.418, 17.666], [-3.397, 3.538, 17.649], [0.561, 1.535, 17.613], [-0.431, 9.295, 19.592], [3.349, 7.486, 19.605], [-2.42, 5.509, 19.627], [1.472, 3.522, 19.678], [-3.481, 8.342, 19.634], [0.463, 6.476, 19.645], [-5.32, 4.558, 19.6], [-1.371, 2.452, 19.613]]}}, {"contact_face": "(210)", "contact_strains_percent": [4.3, -6.7], "area_angstrom2": 76.9, "formula": "Ge40La13Pd42Si46", "electron_barrier_eV": 0.61, "hole_barrier_eV": 0.42, "interface_energy_J_per_m2": -0.28, "rough_electron_barriers_at_the_semiconductors_upper_and_lower_faces_from_the_field_in_its_middle_eV": [0.39, 0.83], "depth_of_the_deepest_atom_whose_bonding_differs_from_the_bulks_angstrom": 5.5, "k_mesh": [4, 4, 1], "largest_force_eV_per_angstrom": 0.077, "relaxation_settled": true, "thickest_mixed_layer_angstrom": 5.4, "contact_atoms": 55, "contact_atoms_over_3.6_angstrom_from_the_semiconductors": 19, "structure_from_the_learned_potential": {"lattice_angstrom": [[3.921, 7.841, 0.0], [-7.841, 3.921, 0.0], [-5.061, -0.55, 36.243]], "species": ["Pd", "Pd", "La", "La", "Pd", "Pd", "Pd", "Si", "Pd", "La", "La", "Pd", "Si", "Si", "Si", "Si", "Pd", "Si", "Pd", "Pd", "Ge", "Pd", "Ge", "Pd", "Pd", "Ge", "Ge", "Ge", "Si", "Si", "Si", "Si", "Si", "Ge", "Ge", "Ge", "Ge", "Ge", "Si", "Si", "Si", "Si", "Si", "Ge", "Ge", "Ge", "Ge", "Ge", "Si", "Si", "Si", "Si", "Si", "Ge", "Ge", "Ge", "Ge", "Ge", "Si", "Si", "Si", "Si", "Si", "Ge", "Ge", "Ge", "Ge", "Ge", "Si", "Si", "Si", "Si", "Si", "Ge", "Ge", "Ge", "Ge", "Ge", "Si", "Si", "Si", "Si", "Si", "Ge", "Ge", "Ge", "Ge", "Ge", "Si", "Si", "Si", "Si", "Pd", "Si", "Ge", "Ge", "Ge", "Ge", "La", "Ge", "Pd", "Pd", "Pd", "Si", "Si", "Pd", "Si", "Pd", "Si", "La", "La", "Pd", "Si", "Pd", "Pd", "Pd", "Pd", "La", "Pd", "La", "Pd", "Pd", "Pd", "Pd", "Pd", "La", "La", "Pd", "Pd", "Pd", "Pd", "Pd", "Pd", "La", "La", "Pd", "Pd", "Pd", "Pd", "Pd", "Pd"], "cartesian_positions_angstrom": [[-0.333, 4.1, -16.078], [1.444, 8.006, -16.148], [-3.3, 7.925, -15.632], [-5.297, 4.132, -15.687], [-2.564, 5.128, -15.065], [-0.644, 9.112, -14.933], [2.001, 5.283, -15.145], [3.35, 7.376, -15.011], [1.107, 2.478, -14.475], [-1.961, 2.324, -13.824], [-0.139, 6.382, -13.449], [-4.029, 10.022, -13.019], [-7.24, 4.531, -12.981], [-3.417, 5.267, -12.895], [-5.624, 8.057, -13.097], [-1.706, 8.974, -12.823], [-5.044, 3.404, -12.615], [2.474, 7.74, -11.656], [-3.503, 7.56, -12.09], [-5.687, 5.971, -11.849], [0.203, 3.943, -11.658], [-2.324, 3.87, -11.27], [0.272, 6.044, -10.333], [-0.243, 1.734, -10.656], [-1.26, 7.932, -10.628], [-3.997, 2.228, -10.438], [-4.008, 9.763, -10.454], [-3.751, 5.886, -10.252], [-1.95, 1.957, -9.1], [-6.079, 5.841, -9.246], [-1.762, 5.872, -8.964], [-2.039, 9.91, -9.074], [2.058, 5.833, -8.864], [-1.929, 3.87, -7.604], [-1.952, 7.907, -7.646], [-5.888, 7.71, -7.665], [1.961, 7.872, -7.607], [-5.908, 4.002, -7.664], [-0.006, 7.853, -6.24], [-3.931, 3.932, -6.266], [-3.929, 7.823, -6.265], [0.001, 0.019, -6.238], [0.022, 3.904, -6.233], [-3.921, 1.96, -4.852], [-3.921, 5.881, -4.852], [-3.921, 9.802, -4.852], [0.0, 1.96, -4.852], [0.0, 5.881, -4.852], [1.96, 5.881, -3.465], [-1.96, 1.96, -3.465], [-1.96, 5.881, -3.465], [-1.96, 9.802, -3.465], [-5.881, 5.881, -3.465], [1.96, 7.841, -2.079], [-1.96, 3.921, -2.079], [-1.96, 7.841, -2.079], [-5.881, 3.921, -2.079], [1.96, 3.921, -2.079], [-3.921, 7.841, -0.693], [0.0, 0.0, -0.693], [0.0, 3.921, -0.693], [0.0, 7.841, -0.693], [-3.921, 3.921, -0.693], [-3.921, 9.802, 0.693], [0.0, 1.96, 0.693], [0.0, 5.881, 0.693], [-3.921, 1.96, 0.693], [-3.921, 5.881, 0.693], [-1.96, 5.881, 2.079], [-1.96, 9.802, 2.079], [-5.881, 5.881, 2.079], [1.96, 5.881, 2.079], [-1.96, 1.96, 2.079], [-1.96, 7.841, 3.465], [-5.881, 3.921, 3.465], [1.96, 3.921, 3.465], [1.96, 7.841, 3.465], [-1.96, 3.921, 3.465], [0.0, 3.921, 4.852], [0.0, 7.841, 4.852], [-3.921, 3.921, 4.852], [-3.921, 7.841, 4.852], [0.0, 0.0, 4.852], [-0.004, 5.882, 6.289], [-3.884, 1.926, 6.209], [-4.061, 5.868, 6.233], [-3.809, 9.811, 6.177], [0.041, 2.0, 6.337], [-2.1, 5.88, 7.56], [-1.886, 9.738, 7.594], [-1.992, 1.983, 7.679], [2.232, 5.772, 7.68], [0.853, 7.659, 8.151], [-5.869, 5.93, 7.921], [-2.926, 3.955, 8.923], [-2.264, 7.799, 8.956], [-5.378, 3.604, 9.221], [-4.837, 7.838, 9.253], [0.016, 4.6, 9.442], [3.043, 7.269, 9.484], [0.73, 1.302, 9.924], [-2.091, 1.626, 10.098], [-0.507, 7.936, 10.731], [-4.082, 2.435, 11.314], [1.579, 7.082, 11.392], [-2.321, 4.114, 11.373], [-0.515, 2.44, 11.723], [2.151, 4.456, 11.587], [-2.11, 6.473, 11.63], [-3.144, 9.669, 11.898], [-5.125, 5.61, 12.193], [-0.097, 5.628, 12.563], [-0.72, 1.068, 13.655], [2.431, 6.675, 13.532], [-4.591, 3.101, 13.544], [0.668, 3.19, 13.67], [-2.65, 7.036, 13.793], [-0.006, 8.202, 14.303], [-4.87, 8.168, 14.57], [-1.962, 4.151, 14.535], [-6.721, 4.163, 14.738], [-4.357, 5.468, 15.338], [-2.393, 9.343, 15.384], [0.581, 5.451, 15.523], [-1.484, 1.546, 15.872], [1.188, 2.74, 16.62], [3.077, 6.575, 16.583], [-1.735, 6.64, 16.386], [-3.901, 2.713, 16.333], [-1.168, 3.898, 17.482], [0.716, 7.796, 17.445], [-4.072, 7.822, 17.316], [-6.191, 3.87, 17.485], [-3.631, 5.07, 18.173], [-1.592, 9.012, 18.465], [1.42, 4.998, 18.573], [-0.641, 1.124, 18.542], [-5.996, 6.203, 19.534], [-4.023, 10.186, 19.482], [-0.962, 6.173, 19.091], [-2.968, 2.39, 19.15]]}, "structure_relaxed_in_r2scan": {"lattice_angstrom": [[3.921, 7.841, 0.0], [-7.841, 3.921, 0.0], [-5.009, -0.341, 36.324]], "species": ["Pd", "Pd", "La", "La", "Pd", "Pd", "Pd", "Si", "Pd", "La", "La", "Pd", "Si", "Si", "Si", "Si", "Pd", "Si", "Pd", "Pd", "Ge", "Pd", "Ge", "Pd", "Pd", "Ge", "Ge", "Ge", "Si", "Si", "Si", "Si", "Si", "Ge", "Ge", "Ge", "Ge", "Ge", "Si", "Si", "Si", "Si", "Si", "Ge", "Ge", "Ge", "Ge", "Ge", "Si", "Si", "Si", "Si", "Si", "Ge", "Ge", "Ge", "Ge", "Ge", "Si", "Si", "Si", "Si", "Si", "Ge", "Ge", "Ge", "Ge", "Ge", "Si", "Si", "Si", "Si", "Si", "Ge", "Ge", "Ge", "Ge", "Ge", "Si", "Si", "Si", "Si", "Si", "Ge", "Ge", "Ge", "Ge", "Ge", "Si", "Si", "Si", "Si", "Pd", "Si", "Ge", "Ge", "Ge", "Ge", "La", "Ge", "Pd", "Pd", "Pd", "Si", "Si", "Pd", "Si", "Pd", "Si", "La", "La", "Pd", "Si", "Pd", "Pd", "Pd", "Pd", "La", "Pd", "La", "Pd", "Pd", "Pd", "Pd", "Pd", "La", "La", "Pd", "Pd", "Pd", "Pd", "Pd", "Pd", "La", "La", "Pd", "Pd", "Pd", "Pd", "Pd", "Pd"], "cartesian_positions_angstrom": [[-0.327, 3.934, -16.157], [1.47, 7.834, -16.232], [-3.36, 7.761, -15.724], [-5.32, 3.908, -15.72], [-2.614, 4.942, -15.2], [-0.66, 8.925, -15.154], [2.037, 5.098, -15.234], [3.35, 7.277, -15.04], [1.011, 2.21, -14.544], [-1.918, 2.28, -13.816], [-0.218, 6.173, -13.804], [-4.339, 9.982, -12.983], [-7.127, 4.294, -12.9], [-3.34, 5.279, -12.994], [-5.721, 7.92, -13.121], [-1.862, 9.083, -13.155], [-4.724, 3.174, -12.363], [2.469, 7.776, -11.549], [-3.384, 7.567, -12.108], [-5.513, 5.804, -12.091], [0.145, 3.948, -11.643], [-2.37, 4.121, -11.125], [0.061, 6.122, -10.393], [-0.076, 1.689, -10.654], [0.018, 8.222, -11.767], [-3.905, 2.27, -10.196], [-4.003, 9.562, -10.451], [-3.895, 6.076, -10.164], [-1.81, 1.961, -9.06], [-6.08, 5.906, -9.126], [-1.854, 5.881, -8.957], [-2.06, 9.913, -9.041], [1.971, 5.873, -8.976], [-1.915, 3.894, -7.586], [-1.974, 7.917, -7.641], [-5.929, 7.813, -7.634], [1.967, 7.853, -7.616], [-5.928, 3.999, -7.631], [-0.006, 7.853, -6.246], [-3.932, 3.925, -6.261], [-3.944, 7.838, -6.26], [-0.013, 0.015, -6.219], [0.01, 3.918, -6.197], [-3.921, 1.96, -4.852], [-3.921, 5.881, -4.852], [-3.921, 9.802, -4.852], [0.0, 1.96, -4.852], [0.0, 5.881, -4.852], [1.96, 5.881, -3.465], [-1.96, 1.96, -3.465], [-1.96, 5.881, -3.465], [-1.96, 9.802, -3.465], [-5.881, 5.881, -3.465], [1.96, 7.841, -2.079], [-1.96, 3.921, -2.079], [-1.96, 7.841, -2.079], [-5.881, 3.921, -2.079], [1.96, 3.921, -2.079], [-3.921, 7.841, -0.693], [0.0, 0.0, -0.693], [0.0, 3.921, -0.693], [0.0, 7.841, -0.693], [-3.921, 3.921, -0.693], [-3.921, 9.802, 0.693], [0.0, 1.96, 0.693], [0.0, 5.881, 0.693], [-3.921, 1.96, 0.693], [-3.921, 5.881, 0.693], [-1.96, 5.881, 2.079], [-1.96, 9.802, 2.079], [-5.881, 5.881, 2.079], [1.96, 5.881, 2.079], [-1.96, 1.96, 2.079], [-1.96, 7.841, 3.465], [-5.881, 3.921, 3.465], [1.96, 3.921, 3.465], [1.96, 7.841, 3.465], [-1.96, 3.921, 3.465], [0.0, 3.921, 4.852], [0.0, 7.841, 4.852], [-3.921, 3.921, 4.852], [-3.921, 7.841, 4.852], [0.0, 0.0, 4.852], [0.039, 5.87, 6.308], [-3.884, 1.936, 6.201], [-4.053, 5.862, 6.223], [-3.811, 9.81, 6.168], [0.035, 2.0, 6.349], [-2.093, 5.88, 7.553], [-1.899, 9.761, 7.574], [-1.998, 1.948, 7.672], [2.263, 5.743, 7.695], [0.89, 7.595, 8.206], [-5.84, 5.935, 7.905], [-2.912, 3.93, 8.877], [-2.278, 7.818, 8.93], [-5.364, 3.655, 9.163], [-4.817, 7.808, 9.242], [0.032, 4.614, 9.48], [3.072, 7.286, 9.469], [0.723, 1.336, 9.91], [-2.102, 1.628, 10.106], [-0.545, 7.915, 10.732], [-4.117, 2.443, 11.237], [1.576, 7.133, 11.377], [-2.342, 4.108, 11.375], [-0.507, 2.469, 11.706], [2.238, 4.492, 11.577], [-2.127, 6.461, 11.662], [-3.156, 9.739, 11.959], [-5.124, 5.653, 12.242], [-0.079, 5.63, 12.463], [-0.655, 1.048, 13.602], [2.37, 6.689, 13.528], [-4.535, 3.107, 13.497], [0.638, 3.274, 13.652], [-2.674, 7.102, 13.795], [0.01, 8.223, 14.3], [-4.891, 8.206, 14.596], [-1.941, 4.226, 14.553], [-6.682, 4.145, 14.719], [-4.348, 5.485, 15.339], [-2.369, 9.346, 15.399], [0.591, 5.491, 15.542], [-1.45, 1.556, 15.808], [1.19, 2.758, 16.585], [3.108, 6.595, 16.568], [-1.741, 6.662, 16.4], [-3.867, 2.725, 16.298], [-1.162, 3.906, 17.483], [0.747, 7.813, 17.45], [-4.084, 7.83, 17.339], [-6.158, 3.881, 17.474], [-3.615, 5.076, 18.165], [-1.558, 9.013, 18.44], [1.403, 5.062, 18.513], [-0.638, 1.128, 18.51], [-5.984, 6.254, 19.446], [-3.971, 10.198, 19.468], [-0.973, 6.192, 19.141], [-2.952, 2.392, 19.172]]}}, {"contact_face": "(110)", "contact_strains_percent": [-1.0, -6.7], "area_angstrom2": 92.2, "formula": "Ge54La20Pd61Si52", "electron_barrier_eV": 0.63, "hole_barrier_eV": 0.4, "interface_energy_J_per_m2": -0.07, "rough_electron_barriers_at_the_semiconductors_upper_and_lower_faces_from_the_field_in_its_middle_eV": [0.74, 0.52], "k_mesh": [4, 2, 1], "largest_force_eV_per_angstrom": 0.083, "relaxation_settled": true, "thickest_mixed_layer_angstrom": 1.5, "contact_atoms": 81, "contact_atoms_over_3.6_angstrom_from_the_semiconductors": 46, "structure_from_the_learned_potential": {"lattice_angstrom": [[7.841, 0.0, 0.0], [0.0, 11.762, 0.0], [1.961, -1.842, 40.354]], "species": ["Pd", "Pd", "Pd", "Pd", "La", "La", "La", "La", "Pd", "Pd", "Pd", "Pd", "Pd", "Pd", "Pd", "Pd", "Pd", "Pd", "Si", "Si", "La", "La", "La", "La", "Si", "Si", "Pd", "Pd", "Ge", "Ge", "Ge", "Ge", "Ge", "Ge", "Si", "Si", "Si", "Si", "Si", "Si", "Ge", "Ge", "Ge", "Ge", "Ge", "Ge", "Si", "Si", "Si", "Si", "Si", "Si", "Ge", "Ge", "Ge", "Ge", "Ge", "Ge", "Si", "Si", "Si", "Si", "Si", "Si", "Ge", "Ge", "Ge", "Ge", "Ge", "Ge", "Si", "Si", "Si", "Si", "Si", "Si", "Ge", "Ge", "Ge", "Ge", "Ge", "Ge", "Si", "Si", "Si", "Si", "Si", "Si", "Ge", "Ge", "Ge", "Ge", "Ge", "Ge", "Si", "Si", "Si", "Si", "Si", "Si", "Ge", "Ge", "Ge", "Ge", "Ge", "Ge", "Si", "Si", "Si", "Si", "Si", "Si", "Ge", "Ge", "Ge", "Ge", "Ge", "Ge", "Si", "Si", "Si", "Si", "Si", "Si", "Pd", "Pd", "Pd", "Ge", "Pd", "Ge", "Ge", "Ge", "Ge", "Ge", "Pd", "Pd", "Pd", "Pd", "Pd", "Pd", "La", "La", "La", "La", "Pd", "Pd", "Pd", "Pd", "Pd", "Pd", "Pd", "Pd", "Pd", "Pd", "Pd", "Pd", "Pd", "Pd", "Pd", "La", "La", "La", "La", "Pd", "Pd", "Pd", "Pd", "Pd", "Pd", "Pd", "Pd", "Pd", "Pd", "Pd", "Pd", "La", "La", "La", "La", "Pd", "Pd", "Pd", "Pd", "Pd", "Pd", "Pd", "Pd"], "cartesian_positions_angstrom": [[1.962, 10.575, -16.173], [5.883, 10.576, -16.173], [5.882, 4.84, -16.14], [1.962, 4.84, -16.14], [1.962, 7.711, -16.249], [5.883, 7.71, -16.261], [5.882, 1.836, -15.968], [1.961, 1.836, -15.964], [7.841, 0.073, -14.718], [3.92, 0.073, -14.718], [7.84, 3.573, -14.653], [3.919, 3.573, -14.653], [3.924, 6.262, -14.555], [3.924, 9.155, -14.562], [7.842, 9.155, -14.562], [7.842, 6.262, -14.555], [5.881, 7.723, -13.189], [1.961, 7.723, -13.187], [3.924, 1.787, -13.012], [7.844, 1.787, -13.012], [5.884, 4.733, -12.706], [1.963, 4.734, -12.705], [5.879, 10.767, -12.7], [1.958, 10.767, -12.7], [7.842, 7.691, -11.937], [3.923, 7.691, -11.937], [1.962, 1.856, -11.561], [5.882, 1.856, -11.561], [7.84, 9.685, -10.47], [3.92, 9.685, -10.47], [3.922, 2.914, -10.348], [7.843, 2.914, -10.348], [3.924, 5.656, -10.297], [7.845, 5.656, -10.298], [1.964, 2.043, -9.104], [5.885, 2.043, -9.104], [1.96, 9.762, -9.097], [5.88, 9.762, -9.097], [1.963, 5.852, -8.936], [5.884, 5.852, -8.936], [5.882, 11.77, -7.73], [1.961, 11.77, -7.731], [1.961, 7.863, -7.623], [5.882, 7.863, -7.623], [1.962, 3.9, -7.555], [5.882, 3.9, -7.555], [3.92, 0.013, -6.296], [3.921, 3.915, -6.204], [3.921, 7.842, -6.24], [-0.0, 0.014, -6.296], [0.0, 3.915, -6.204], [0.0, 7.842, -6.24], [3.921, 1.96, -4.852], [3.921, 5.881, -4.852], [3.921, 9.802, -4.852], [0.0, 1.96, -4.852], [0.0, 5.881, -4.852], [0.0, 9.802, -4.852], [5.881, 9.802, -3.465], [5.881, 1.96, -3.465], [5.881, 5.881, -3.465], [1.96, 9.802, -3.465], [1.96, 1.96, -3.465], [1.96, 5.881, -3.465], [5.881, 0.0, -2.079], [5.881, 3.921, -2.079], [5.881, 7.841, -2.079], [1.96, 0.0, -2.079], [1.96, 3.921, -2.079], [1.96, 7.841, -2.079], [0.0, 7.841, -0.693], [0.0, 0.0, -0.693], [0.0, 3.921, -0.693], [3.921, 7.841, -0.693], [3.921, 0.0, -0.693], [3.921, 3.921, -0.693], [0.0, 9.802, 0.693], [0.0, 1.96, 0.693], [0.0, 5.881, 0.693], [3.921, 9.802, 0.693], [3.921, 1.96, 0.693], [3.921, 5.881, 0.693], [1.96, 5.881, 2.079], [1.96, 9.802, 2.079], [1.96, 1.96, 2.079], [5.881, 5.881, 2.079], [5.881, 9.802, 2.079], [5.881, 1.96, 2.079], [1.96, 7.841, 3.465], [1.96, 0.0, 3.465], [1.96, 3.921, 3.465], [5.881, 7.841, 3.465], [5.881, 0.0, 3.465], [5.881, 3.921, 3.465], [3.921, 3.921, 4.852], [3.921, 7.841, 4.852], [3.921, 0.0, 4.852], [7.841, 3.921, 4.852], [7.841, 7.841, 4.852], [7.841, 0.0, 4.852], [3.921, 5.88, 6.264], [3.921, 9.788, 6.244], [3.921, 1.972, 6.243], [7.842, 5.879, 6.197], [7.842, 9.786, 6.254], [7.842, 1.973, 6.253], [5.871, 1.986, 7.646], [1.97, 9.768, 7.649], [1.97, 1.988, 7.648], [5.871, 9.767, 7.649], [5.932, 5.876, 7.623], [1.909, 5.877, 7.625], [1.955, 11.758, 8.968], [5.89, 11.757, 8.968], [5.937, 7.808, 9.049], [1.904, 3.942, 9.05], [1.904, 7.81, 9.052], [5.936, 3.94, 9.049], [3.92, 4.684, 10.17], [3.92, 7.07, 10.172], [3.922, -0.004, 10.301], [0.002, 11.757, 10.343], [7.839, 7.811, 10.581], [7.839, 3.941, 10.58], [2.403, 7.954, 11.829], [2.402, 3.798, 11.827], [5.443, 3.802, 11.826], [-0.0, 9.88, 11.818], [5.44, 7.945, 11.833], [-0.001, 1.87, 11.817], [3.922, 1.731, 11.932], [3.923, 10.02, 11.931], [7.839, 5.875, 12.024], [3.926, 5.875, 12.712], [1.89, 1.361, 13.344], [5.952, 1.361, 13.347], [5.951, 10.39, 13.348], [1.892, 10.39, 13.346], [1.563, 5.871, 13.93], [6.287, 5.877, 13.94], [0.004, 3.316, 14.662], [0.005, 8.438, 14.664], [3.922, 3.078, 14.751], [3.923, 8.682, 14.758], [3.923, 11.759, 14.703], [0.004, -0.004, 14.833], [3.923, 5.881, 15.236], [5.902, 10.223, 16.277], [1.943, 10.224, 16.278], [1.946, 1.529, 16.277], [5.901, 1.53, 16.278], [5.884, 4.382, 16.511], [1.962, 4.383, 16.51], [1.959, 7.368, 16.511], [5.886, 7.368, 16.513], [0.004, 2.904, 17.904], [0.004, 8.846, 17.904], [3.923, 2.897, 17.949], [3.924, 8.851, 17.949], [0.003, 11.756, 17.844], [0.002, 5.871, 17.948], [3.925, 11.755, 17.817], [3.923, 5.872, 18.161], [1.965, 1.424, 19.478], [1.929, 7.384, 19.536], [5.879, 1.424, 19.478], [5.913, 7.384, 19.535], [1.966, 10.324, 19.481], [1.931, 4.357, 19.54], [5.88, 10.324, 19.481], [5.914, 4.357, 19.54], [0.003, 11.757, 21.109], [0.001, 5.867, 21.036], [3.924, 11.757, 21.108], [3.922, 5.867, 21.073], [0.003, 8.884, 21.07], [0.002, 2.854, 21.077], [3.923, 8.878, 21.069], [3.923, 2.86, 21.076], [1.963, 10.309, 22.698], [1.959, 4.384, 22.567], [5.88, 10.309, 22.698], [5.882, 4.384, 22.567], [1.96, 7.346, 22.554], [1.964, 1.439, 22.72], [5.884, 7.346, 22.554], [5.881, 1.439, 22.72]]}, "structure_relaxed_in_r2scan": {"lattice_angstrom": [[7.841, 0.0, 0.0], [0.0, 11.762, 0.0], [1.963, -1.861, 40.373]], "species": ["Pd", "Pd", "Pd", "Pd", "La", "La", "La", "La", "Pd", "Pd", "Pd", "Pd", "Pd", "Pd", "Pd", "Pd", "Pd", "Pd", "Si", "Si", "La", "La", "La", "La", "Si", "Si", "Pd", "Pd", "Ge", "Ge", "Ge", "Ge", "Ge", "Ge", "Si", "Si", "Si", "Si", "Si", "Si", "Ge", "Ge", "Ge", "Ge", "Ge", "Ge", "Si", "Si", "Si", "Si", "Si", "Si", "Ge", "Ge", "Ge", "Ge", "Ge", "Ge", "Si", "Si", "Si", "Si", "Si", "Si", "Ge", "Ge", "Ge", "Ge", "Ge", "Ge", "Si", "Si", "Si", "Si", "Si", "Si", "Ge", "Ge", "Ge", "Ge", "Ge", "Ge", "Si", "Si", "Si", "Si", "Si", "Si", "Ge", "Ge", "Ge", "Ge", "Ge", "Ge", "Si", "Si", "Si", "Si", "Si", "Si", "Ge", "Ge", "Ge", "Ge", "Ge", "Ge", "Si", "Si", "Si", "Si", "Si", "Si", "Ge", "Ge", "Ge", "Ge", "Ge", "Ge", "Si", "Si", "Si", "Si", "Si", "Si", "Pd", "Pd", "Pd", "Ge", "Pd", "Ge", "Ge", "Ge", "Ge", "Ge", "Pd", "Pd", "Pd", "Pd", "Pd", "Pd", "La", "La", "La", "La", "Pd", "Pd", "Pd", "Pd", "Pd", "Pd", "Pd", "Pd", "Pd", "Pd", "Pd", "Pd", "Pd", "Pd", "Pd", "La", "La", "La", "La", "Pd", "Pd", "Pd", "Pd", "Pd", "Pd", "Pd", "Pd", "Pd", "Pd", "Pd", "Pd", "La", "La", "La", "La", "Pd", "Pd", "Pd", "Pd", "Pd", "Pd", "Pd", "Pd"], "cartesian_positions_angstrom": [[1.961, 10.622, -16.157], [5.882, 10.624, -16.159], [5.882, 4.84, -16.161], [1.961, 4.842, -16.159], [1.961, 7.733, -16.291], [5.882, 7.734, -16.311], [5.881, 1.863, -16.023], [1.961, 1.863, -16.023], [7.841, 0.11, -14.679], [3.922, 0.11, -14.679], [7.842, 3.594, -14.657], [3.922, 3.594, -14.657], [3.923, 6.297, -14.599], [3.924, 9.17, -14.58], [7.84, 9.17, -14.58], [7.84, 6.297, -14.599], [5.882, 7.732, -13.184], [1.961, 7.733, -13.178], [3.922, 1.85, -13.047], [7.843, 1.849, -13.047], [5.882, 4.782, -12.778], [1.962, 4.782, -12.776], [5.881, 10.722, -12.742], [1.961, 10.723, -12.742], [7.84, 7.675, -11.928], [3.923, 7.675, -11.928], [1.962, 1.839, -11.558], [5.882, 1.839, -11.558], [7.841, 9.691, -10.479], [3.921, 9.691, -10.479], [3.922, 2.87, -10.384], [7.843, 2.87, -10.384], [3.923, 5.636, -10.324], [7.841, 5.636, -10.324], [1.961, 2.021, -9.074], [5.882, 2.023, -9.074], [1.96, 9.754, -9.086], [5.881, 9.754, -9.086], [1.961, 5.858, -8.945], [5.882, 5.86, -8.944], [5.881, 11.755, -7.708], [1.96, 11.754, -7.708], [1.961, 7.86, -7.617], [5.881, 7.861, -7.617], [1.961, 3.906, -7.569], [5.882, 3.907, -7.568], [3.921, 0.008, -6.283], [3.921, 3.915, -6.206], [3.921, 7.838, -6.236], [-0.0, 0.008, -6.283], [0.001, 3.915, -6.206], [0.0, 7.839, -6.236], [3.921, 1.96, -4.852], [3.921, 5.881, -4.852], [3.921, 9.802, -4.852], [0.0, 1.96, -4.852], [0.0, 5.881, -4.852], [0.0, 9.802, -4.852], [5.881, 9.802, -3.465], [5.881, 1.96, -3.465], [5.881, 5.881, -3.465], [1.96, 9.802, -3.465], [1.96, 1.96, -3.465], [1.96, 5.881, -3.465], [5.881, 0.0, -2.079], [5.881, 3.921, -2.079], [5.881, 7.841, -2.079], [1.96, 0.0, -2.079], [1.96, 3.921, -2.079], [1.96, 7.841, -2.079], [0.0, 7.841, -0.693], [0.0, 0.0, -0.693], [0.0, 3.921, -0.693], [3.921, 7.841, -0.693], [3.921, 0.0, -0.693], [3.921, 3.921, -0.693], [0.0, 9.802, 0.693], [0.0, 1.96, 0.693], [0.0, 5.881, 0.693], [3.921, 9.802, 0.693], [3.921, 1.96, 0.693], [3.921, 5.881, 0.693], [1.96, 5.881, 2.079], [1.96, 9.802, 2.079], [1.96, 1.96, 2.079], [5.881, 5.881, 2.079], [5.881, 9.802, 2.079], [5.881, 1.96, 2.079], [1.96, 7.841, 3.465], [1.96, 0.0, 3.465], [1.96, 3.921, 3.465], [5.881, 7.841, 3.465], [5.881, 0.0, 3.465], [5.881, 3.921, 3.465], [3.921, 3.921, 4.852], [3.921, 7.841, 4.852], [3.921, 0.0, 4.852], [7.841, 3.921, 4.852], [7.841, 7.841, 4.852], [7.841, 0.0, 4.852], [3.921, 5.88, 6.261], [3.921, 9.793, 6.243], [3.921, 1.968, 6.244], [7.842, 5.88, 6.186], [7.842, 9.788, 6.252], [7.842, 1.973, 6.253], [5.875, 1.976, 7.644], [1.968, 9.782, 7.644], [1.968, 1.976, 7.644], [5.875, 9.782, 7.643], [5.936, 5.879, 7.6], [1.907, 5.879, 7.601], [1.945, 11.759, 8.988], [5.9, 11.759, 8.988], [5.924, 7.811, 9.035], [1.92, 3.947, 9.037], [1.92, 7.811, 9.036], [5.924, 3.946, 9.036], [3.922, 4.695, 10.177], [3.922, 7.067, 10.179], [3.922, -0.002, 10.309], [0.001, 11.757, 10.391], [7.842, 7.801, 10.539], [7.842, 3.953, 10.542], [2.454, 7.959, 11.881], [2.454, 3.799, 11.876], [5.394, 3.798, 11.873], [0.002, 9.83, 11.822], [5.389, 7.958, 11.884], [0.002, 1.922, 11.82], [3.923, 1.716, 11.981], [3.922, 10.041, 11.983], [7.844, 5.879, 12.026], [3.924, 5.878, 12.723], [1.88, 1.371, 13.348], [5.966, 1.371, 13.349], [5.966, 10.385, 13.351], [1.879, 10.385, 13.35], [1.591, 5.877, 13.904], [6.256, 5.876, 13.905], [0.003, 3.354, 14.673], [0.003, 8.397, 14.675], [3.924, 3.088, 14.755], [3.924, 8.667, 14.758], [3.923, 11.757, 14.694], [0.003, -0.003, 14.802], [3.923, 5.877, 15.256], [5.917, 10.224, 16.253], [1.93, 10.224, 16.253], [1.932, 1.53, 16.25], [5.915, 1.53, 16.25], [5.894, 4.398, 16.506], [1.954, 4.398, 16.506], [1.954, 7.353, 16.51], [5.893, 7.353, 16.51], [0.003, 2.924, 17.917], [0.003, 8.826, 17.916], [3.924, 2.901, 17.947], [3.924, 8.85, 17.946], [0.003, 11.76, 17.828], [0.003, 5.872, 17.979], [3.924, 11.758, 17.789], [3.924, 5.873, 18.185], [1.968, 1.428, 19.458], [1.937, 7.389, 19.562], [5.879, 1.428, 19.458], [5.91, 7.389, 19.562], [1.968, 10.321, 19.452], [1.938, 4.359, 19.567], [5.879, 10.322, 19.453], [5.909, 4.359, 19.567], [0.003, 11.754, 21.098], [0.003, 5.877, 21.062], [3.923, 11.754, 21.093], [3.924, 5.876, 21.111], [0.003, 8.903, 21.062], [0.003, 2.848, 21.068], [3.923, 8.904, 21.063], [3.924, 2.844, 21.068], [1.965, 10.32, 22.718], [1.965, 4.367, 22.602], [5.882, 10.32, 22.718], [5.883, 4.367, 22.602], [1.965, 7.384, 22.599], [1.965, 1.424, 22.715], [5.883, 7.384, 22.599], [5.882, 1.424, 22.715]]}}, {"contact_face": "(110)", "contact_strains_percent": [-1.0, -6.7], "area_angstrom2": 92.2, "formula": "Ge54La20Pd51Si55", "electron_barrier_eV": 0.63, "hole_barrier_eV": 0.41, "interface_energy_J_per_m2": -0.07, "depth_of_the_deepest_atom_whose_bonding_differs_from_the_bulks_angstrom": 4.1, "k_mesh": [6, 2, 1], "largest_force_eV_per_angstrom": 0.059, "relaxation_settled": true, "thickest_mixed_layer_angstrom": 5.5, "contact_atoms": 71, "contact_atoms_over_3.6_angstrom_from_the_semiconductors": 28, "structure_from_the_learned_potential": {"lattice_angstrom": [[3.921, 3.921, 0.0], [-11.762, 11.762, 0.0], [-0.192, 1.36, 39.8]], "species": ["Pd", "Pd", "La", "La", "Pd", "La", "La", "Pd", "Si", "Pd", "Pd", "Pd", "Si", "Pd", "Pd", "Pd", "Pd", "Si", "La", "La", "Pd", "La", "La", "Pd", "Ge", "Ge", "Pd", "Ge", "Ge", "Ge", "Ge", "Pd", "Si", "Si", "Si", "Si", "Si", "Si", "Ge", "Ge", "Ge", "Ge", "Ge", "Ge", "Si", "Si", "Si", "Si", "Si", "Si", "Ge", "Ge", "Ge", "Ge", "Ge", "Ge", "Si", "Si", "Si", "Si", "Si", "Si", "Ge", "Ge", "Ge", "Ge", "Ge", "Ge", "Si", "Si", "Si", "Si", "Si", "Si", "Ge", "Ge", "Ge", "Ge", "Ge", "Ge", "Si", "Si", "Si", "Si", "Si", "Si", "Ge", "Ge", "Ge", "Ge", "Ge", "Ge", "Si", "Si", "Si", "Si", "Si", "Si", "Ge", "Ge", "Ge", "Ge", "Ge", "Ge", "Si", "Si", "Si", "Si", "Si", "Si", "Ge", "Ge", "Ge", "Ge", "Ge", "Ge", "Si", "Si", "Si", "Si", "Si", "Si", "Ge", "Ge", "Ge", "Ge", "Ge", "Ge", "Pd", "La", "Pd", "La", "La", "Si", "Pd", "Pd", "La", "Pd", "Si", "Pd", "Pd", "Si", "Pd", "Si", "Pd", "Pd", "Pd", "Pd", "Pd", "La", "La", "La", "La", "Pd", "Pd", "Pd", "Pd", "Pd", "Pd", "Pd", "Pd", "Pd", "Pd", "Pd", "Pd", "Pd", "Pd", "Pd", "La", "La", "La", "La", "Pd", "Pd", "Pd", "Pd", "Pd", "Pd", "Pd", "Pd"], "cartesian_positions_angstrom": [[-7.285, 8.371, -15.985], [-10.059, 11.21, -15.711], [-5.138, 10.144, -15.796], [0.523, 4.605, -15.768], [-1.543, 2.768, -15.666], [-8.279, 13.36, -15.546], [-2.488, 7.319, -15.664], [-3.612, 4.457, -15.212], [0.075, 1.056, -15.022], [-5.509, 6.466, -15.084], [-5.603, 12.684, -14.391], [-7.644, 10.642, -14.381], [-1.902, 4.396, -13.554], [0.046, 6.004, -13.196], [-0.872, 2.083, -13.055], [-4.21, 9.001, -13.112], [-3.786, 6.025, -12.952], [-5.89, 10.921, -12.779], [-6.779, 7.785, -12.759], [-9.93, 11.132, -12.477], [-7.624, 12.669, -12.35], [1.564, 3.448, -12.109], [-1.714, 7.884, -11.847], [-2.425, 4.089, -11.276], [-0.145, 1.204, -10.685], [0.104, 5.834, -10.562], [-5.539, 11.724, -10.557], [-7.796, 9.858, -10.545], [-4.055, 9.477, -10.504], [-3.947, 6.282, -10.464], [-7.958, 14.014, -10.307], [-0.136, 3.482, -9.553], [-1.933, 5.84, -9.155], [1.975, 5.747, -9.075], [-2.009, 9.787, -9.108], [1.785, 1.984, -9.052], [-9.799, 9.902, -9.084], [-5.949, 9.72, -9.032], [-1.929, 7.814, -7.69], [-5.861, 11.771, -7.692], [-1.973, 3.91, -7.645], [-9.811, 11.801, -7.622], [-5.908, 7.783, -7.621], [1.937, 3.896, -7.545], [-7.859, 7.839, -6.248], [-7.823, 11.779, -6.277], [-0.012, 7.837, -6.259], [-3.902, 7.832, -6.274], [0.009, -0.005, -6.221], [-0.035, 3.929, -6.218], [-7.841, 9.802, -4.852], [-7.841, 13.722, -4.852], [-3.921, 5.881, -4.852], [-3.921, 9.802, -4.852], [0.0, 1.96, -4.852], [0.0, 5.881, -4.852], [-5.881, 5.881, -3.465], [-5.881, 9.802, -3.465], [1.96, 5.881, -3.465], [-1.96, 5.881, -3.465], [-9.802, 9.802, -3.465], [1.96, 1.96, -3.465], [-5.881, 7.841, -2.079], [-5.881, 11.762, -2.079], [-1.96, 3.921, -2.079], [-1.96, 7.841, -2.079], [-9.802, 11.762, -2.079], [1.96, 3.921, -2.079], [0.0, 7.841, -0.693], [-3.921, 7.841, -0.693], [0.0, 0.0, -0.693], [0.0, 3.921, -0.693], [-3.921, 11.762, -0.693], [-7.841, 11.762, -0.693], [-3.921, 5.881, 0.693], [-3.921, 9.802, 0.693], [0.0, 1.96, 0.693], [0.0, 5.881, 0.693], [-7.841, 9.802, 0.693], [-7.841, 13.722, 0.693], [1.96, 5.881, 2.079], [-1.96, 5.881, 2.079], [-9.802, 9.802, 2.079], [1.96, 1.96, 2.079], [-5.881, 5.881, 2.079], [-5.881, 9.802, 2.079], [-1.96, 3.921, 3.465], [-1.96, 7.841, 3.465], [-9.802, 11.762, 3.465], [1.96, 3.921, 3.465], [-5.881, 7.841, 3.465], [-5.881, 11.762, 3.465], [0.0, 0.0, 4.852], [0.0, 3.921, 4.852], [-3.921, 11.762, 4.852], [-7.841, 11.762, 4.852], [0.0, 7.841, 4.852], [-3.921, 7.841, 4.852], [-0.061, 1.951, 6.229], [-0.01, 5.886, 6.251], [-7.821, 9.807, 6.235], [-7.831, 13.726, 6.232], [-3.916, 5.878, 6.26], [-3.887, 9.791, 6.254], [1.92, 1.967, 7.545], [-5.856, 9.747, 7.625], [-9.78, 9.841, 7.622], [-1.955, 5.893, 7.661], [1.921, 5.878, 7.683], [-1.937, 9.765, 7.688], [-5.775, 11.754, 8.918], [-9.859, 11.843, 8.983], [1.816, 3.835, 8.999], [-1.951, 3.948, 9.05], [-5.834, 7.808, 9.073], [-1.943, 7.813, 9.119], [-7.756, 11.86, 10.214], [3.77, 3.917, 10.346], [-3.895, 11.71, 10.435], [-3.854, 3.894, 10.515], [-0.067, 3.821, 10.554], [-3.912, 7.782, 10.561], [-7.844, 9.906, 11.541], [-7.39, 13.775, 11.686], [-0.795, 1.849, 11.853], [0.478, 5.79, 11.853], [-3.74, 5.818, 11.979], [-3.944, 9.784, 11.991], [-1.94, 8.25, 12.375], [-9.796, 12.221, 12.521], [-6.12, 9.637, 13.219], [-5.273, 12.346, 13.712], [-1.997, 3.909, 14.095], [-8.267, 14.453, 14.091], [-0.485, 6.301, 14.084], [-0.386, 1.196, 14.28], [-5.232, 7.064, 14.426], [1.179, 3.72, 14.543], [-2.222, 8.071, 14.698], [-4.159, 9.784, 15.22], [-10.141, 10.843, 15.344], [-6.813, 10.078, 15.447], [-7.824, 12.39, 15.418], [-10.124, 13.335, 15.465], [-4.277, 4.383, 16.169], [-2.397, 6.256, 16.176], [-0.148, 2.451, 16.775], [-6.373, 8.422, 17.047], [-8.22, 10.513, 17.418], [0.381, 5.544, 17.259], [-8.26, 14.916, 17.533], [-5.464, 11.798, 17.724], [-2.816, 8.808, 17.745], [-9.932, 12.638, 17.788], [-2.017, 4.001, 17.694], [-4.553, 6.607, 17.884], [-2.107, 6.259, 19.276], [-5.07, 9.207, 19.419], [-7.904, 12.36, 19.546], [0.953, 3.357, 19.195], [-4.15, 4.233, 19.359], [-7.02, 7.204, 19.462], [-10.01, 10.364, 19.498], [-1.115, 1.46, 19.197], [-2.596, 8.68, 20.936], [-5.516, 11.715, 20.89], [-8.54, 14.842, 20.992], [0.45, 5.706, 20.788], [-4.522, 6.698, 20.986], [-7.53, 9.802, 20.762], [-10.415, 12.803, 20.952], [-1.581, 3.837, 20.761], [-4.044, 4.241, 22.312], [-6.996, 7.231, 22.339], [-9.956, 10.267, 22.469], [-1.13, 1.496, 22.632], [-2.039, 6.264, 22.33], [-5.034, 9.212, 22.333], [-7.942, 12.258, 22.49], [0.83, 3.461, 22.653]]}, "structure_relaxed_in_r2scan": {"lattice_angstrom": [[3.921, 3.921, 0.0], [-11.762, 11.762, 0.0], [-0.341, 1.15, 39.939]], "species": ["Pd", "Pd", "La", "La", "Pd", "La", "La", "Pd", "Si", "Pd", "Pd", "Pd", "Si", "Pd", "Pd", "Pd", "Pd", "Si", "La", "La", "Pd", "La", "La", "Pd", "Ge", "Ge", "Pd", "Ge", "Ge", "Ge", "Ge", "Pd", "Si", "Si", "Si", "Si", "Si", "Si", "Ge", "Ge", "Ge", "Ge", "Ge", "Ge", "Si", "Si", "Si", "Si", "Si", "Si", "Ge", "Ge", "Ge", "Ge", "Ge", "Ge", "Si", "Si", "Si", "Si", "Si", "Si", "Ge", "Ge", "Ge", "Ge", "Ge", "Ge", "Si", "Si", "Si", "Si", "Si", "Si", "Ge", "Ge", "Ge", "Ge", "Ge", "Ge", "Si", "Si", "Si", "Si", "Si", "Si", "Ge", "Ge", "Ge", "Ge", "Ge", "Ge", "Si", "Si", "Si", "Si", "Si", "Si", "Ge", "Ge", "Ge", "Ge", "Ge", "Ge", "Si", "Si", "Si", "Si", "Si", "Si", "Ge", "Ge", "Ge", "Ge", "Ge", "Ge", "Si", "Si", "Si", "Si", "Si", "Si", "Ge", "Ge", "Ge", "Ge", "Ge", "Ge", "Pd", "La", "Pd", "La", "La", "Si", "Pd", "Pd", "La", "Pd", "Si", "Pd", "Pd", "Si", "Pd", "Si", "Pd", "Pd", "Pd", "Pd", "Pd", "La", "La", "La", "La", "Pd", "Pd", "Pd", "Pd", "Pd", "Pd", "Pd", "Pd", "Pd", "Pd", "Pd", "Pd", "Pd", "Pd", "Pd", "La", "La", "La", "La", "Pd", "Pd", "Pd", "Pd", "Pd", "Pd", "Pd", "Pd"], "cartesian_positions_angstrom": [[-7.071, 8.578, -16.051], [-9.899, 11.426, -15.861], [-4.969, 10.394, -15.952], [0.644, 4.894, -15.874], [-1.341, 2.971, -15.781], [-8.103, 13.539, -15.749], [-2.398, 7.47, -15.729], [-3.461, 4.693, -15.381], [0.229, 1.238, -15.249], [-5.513, 6.522, -15.1], [-5.426, 12.953, -14.582], [-7.472, 10.869, -14.492], [-1.903, 4.372, -13.651], [0.008, 5.868, -13.182], [-0.935, 1.939, -13.226], [-3.847, 9.744, -12.931], [-3.948, 5.783, -12.939], [-5.695, 11.287, -13.028], [-6.269, 8.119, -12.727], [-9.712, 11.134, -12.524], [-7.556, 12.875, -12.466], [1.392, 3.4, -12.311], [-1.808, 7.633, -11.899], [-2.513, 3.715, -11.472], [-0.162, 0.997, -10.82], [-0.012, 5.629, -10.447], [-5.623, 11.575, -10.712], [-7.871, 9.747, -10.455], [-4.006, 9.311, -10.415], [-4.015, 6.16, -10.431], [-7.965, 14.067, -10.344], [-0.199, 3.199, -9.701], [-2.006, 5.88, -9.049], [1.92, 5.717, -9.07], [-2.031, 9.738, -9.033], [1.782, 1.952, -9.079], [-9.841, 9.851, -9.044], [-5.958, 9.678, -9.016], [-1.944, 7.804, -7.611], [-5.907, 11.735, -7.674], [-1.959, 3.886, -7.669], [-9.835, 11.781, -7.627], [-5.919, 7.767, -7.592], [1.934, 3.872, -7.568], [-7.881, 7.834, -6.238], [-7.859, 11.77, -6.256], [0.008, 7.829, -6.237], [-3.922, 7.828, -6.244], [-0.007, -0.006, -6.216], [-0.033, 3.933, -6.218], [-7.841, 9.802, -4.852], [-7.841, 13.722, -4.852], [-3.921, 5.881, -4.852], [-3.921, 9.802, -4.852], [0.0, 1.96, -4.852], [0.0, 5.881, -4.852], [-5.881, 5.881, -3.465], [-5.881, 9.802, -3.465], [1.96, 5.881, -3.465], [-1.96, 5.881, -3.465], [-9.802, 9.802, -3.465], [1.96, 1.96, -3.465], [-5.881, 7.841, -2.079], [-5.881, 11.762, -2.079], [-1.96, 3.921, -2.079], [-1.96, 7.841, -2.079], [-9.802, 11.762, -2.079], [1.96, 3.921, -2.079], [0.0, 7.841, -0.693], [-3.921, 7.841, -0.693], [0.0, 0.0, -0.693], [0.0, 3.921, -0.693], [-3.921, 11.762, -0.693], [-7.841, 11.762, -0.693], [-3.921, 5.881, 0.693], [-3.921, 9.802, 0.693], [0.0, 1.96, 0.693], [0.0, 5.881, 0.693], [-7.841, 9.802, 0.693], [-7.841, 13.722, 0.693], [1.96, 5.881, 2.079], [-1.96, 5.881, 2.079], [-9.802, 9.802, 2.079], [1.96, 1.96, 2.079], [-5.881, 5.881, 2.079], [-5.881, 9.802, 2.079], [-1.96, 3.921, 3.465], [-1.96, 7.841, 3.465], [-9.802, 11.762, 3.465], [1.96, 3.921, 3.465], [-5.881, 7.841, 3.465], [-5.881, 11.762, 3.465], [0.0, 0.0, 4.852], [0.0, 3.921, 4.852], [-3.921, 11.762, 4.852], [-7.841, 11.762, 4.852], [0.0, 7.841, 4.852], [-3.921, 7.841, 4.852], [-0.055, 1.953, 6.222], [-0.0, 5.887, 6.243], [-7.826, 9.812, 6.228], [-7.83, 13.727, 6.225], [-3.921, 5.879, 6.25], [-3.894, 9.794, 6.246], [1.927, 1.979, 7.532], [-5.866, 9.773, 7.609], [-9.782, 9.838, 7.612], [-1.954, 5.905, 7.629], [1.935, 5.887, 7.67], [-1.944, 9.776, 7.671], [-5.78, 11.768, 8.93], [-9.863, 11.849, 8.958], [1.832, 3.85, 8.988], [-1.954, 3.964, 9.015], [-5.848, 7.833, 9.035], [-1.948, 7.817, 9.1], [-7.782, 11.861, 10.21], [3.795, 3.935, 10.331], [-3.887, 11.74, 10.421], [-3.851, 3.905, 10.483], [-0.063, 3.841, 10.517], [-3.933, 7.809, 10.516], [-7.875, 9.927, 11.563], [-7.388, 13.775, 11.679], [-0.79, 1.878, 11.866], [0.507, 5.813, 11.826], [-3.873, 5.837, 11.948], [-4.003, 9.797, 11.943], [-2.012, 8.214, 12.462], [-9.813, 12.233, 12.589], [-6.117, 9.718, 13.228], [-5.371, 12.444, 13.719], [-2.093, 4.024, 14.105], [-8.311, 14.463, 14.081], [-0.43, 6.263, 14.098], [-0.456, 1.212, 14.316], [-5.245, 7.111, 14.482], [1.165, 3.608, 14.472], [-2.169, 8.058, 14.781], [-4.082, 9.716, 15.097], [-10.216, 10.837, 15.37], [-6.921, 10.046, 15.456], [-7.921, 12.399, 15.392], [-10.219, 13.305, 15.534], [-4.227, 4.366, 16.207], [-2.336, 6.229, 16.206], [-0.156, 2.465, 16.842], [-6.212, 8.571, 17.132], [-8.246, 10.538, 17.406], [0.448, 5.53, 17.296], [-8.282, 14.774, 17.67], [-5.428, 11.755, 17.716], [-2.754, 8.748, 17.789], [-10.036, 12.571, 17.853], [-1.987, 4.016, 17.745], [-4.531, 6.605, 17.882], [-2.078, 6.249, 19.334], [-5.004, 9.219, 19.495], [-7.905, 12.29, 19.534], [0.938, 3.356, 19.263], [-4.124, 4.226, 19.382], [-6.973, 7.22, 19.425], [-9.965, 10.287, 19.526], [-1.093, 1.425, 19.248], [-2.591, 8.68, 20.994], [-5.488, 11.689, 20.871], [-8.508, 14.772, 20.985], [0.441, 5.726, 20.812], [-4.513, 6.696, 20.979], [-7.48, 9.757, 20.813], [-10.414, 12.768, 20.975], [-1.571, 3.826, 20.793], [-4.067, 4.268, 22.344], [-6.992, 7.187, 22.352], [-9.928, 10.242, 22.462], [-1.131, 1.468, 22.576], [-2.043, 6.261, 22.374], [-5.016, 9.134, 22.479], [-7.92, 12.225, 22.485], [0.843, 3.466, 22.601]]}}], "notes_on_the_results": {"notes": ["the chemical potentials given are in the middle of the range that the two crystals allow; the search could add or remove atoms at those, as if from a reservoir, and the interface energy includes what that gained; had the two crystals been their only source, with pure elements left over, the same cells would give about 0.0 J/m², or less if those elements reacted in turn", "in 3 of its 4 cells the two crystals have mixed, so the interface isn't abrupt: the barrier there is that of the mixed layer found, and not of the contact's own crystal and face, and the interface energy includes the heat of that reaction, as far as this thin cell and short search let it go"]}, "run_times": ["structure search with the learned potential PET-MAD, 6 runs (122 to 187 atoms): 511 to 922 s each on 16 vCPUs (AMD EPYC).", "r²SCAN relaxation in our DFT code, 4 runs (141 to 187 atoms): 139 to 571 s each on 16 vCPUs (AMD EPYC, Intel Xeon).", "r²SCAN single point in our DFT code (143 atoms): 1,041 s on 16 vCPUs (AMD EPYC).", "r²SCAN single point in our DFT code (141 atoms): 337 s on 16 vCPUs (Intel Xeon).", "r²SCAN single point in our DFT code, 2 runs (180 to 187 atoms): 132 to 223 s each on 60 vCPUs (AMD EPYC)."]}